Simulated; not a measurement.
{"formula": "Fe14ZnGe", "space_group": "Cmmm", "property": "electric field gradients and quadrupole couplings", "method": {"name": "r²SCAN", "program": "dft", "known_error": "In our tests on 74 crystals, none a known magnet or with a U, 83 quadrupole couplings lay typically 10% from the measured ones, but small ones can be far off, and in four salts with nearly degenerate d orbitals Fe's Mössbauer splittings were mostly 1.6 to 3 times too large."}, "notes": ["The gradients are for atoms at rest. Vzz is the tensor's principal value of largest size. A coupling is the size of eQVzz/h, for the isotope's tabulated quadrupole moment Q (Stone, IAEA, INDC(NDS)-0833, 2021). A site's number counts its element's sites in the structure's order.", "The gradients are those of the magnetic state, whose order, uneven filling of the orbitals or slight distortion can give a site a gradient or an asymmetry that the structure's symmetry forbids. Where it makes a site's atoms differ, the largest is given. An NQR line leaves out the hyperfine field of that order, which would split it.", "The remaining notes are on the crystal's structure and ground state.", "r²SCAN puts the magnetic metals Cr, Fe and Co too low in energy beside many of their compounds, so one that has been made can seem unstable, most of all where that element is among its competing phases.", "r²SCAN can give a metal moments that are too large, or that the real one lacks, and can choose the wrong order."], "caution": "Some of these results are doubtful; see the notes after them.", "structure": {"cell": {"a": 5.956, "b": 8.016, "c": 8.01}, "sites": [["Fe", "2a", 0, 0, 0], ["Fe", "2b", 0.5, 0, 0], ["Fe", "4e", 0.25, 0.25, 0], ["Fe", "4f", 0.25, 0.25, 0.5], ["Fe", "8n", 0, 0.2493, 0.2532], ["Fe", "8o", 0.2513, 0, 0.2452], ["Zn", "2c", 0.5, 0, 0.5], ["Ge", "2d", 0, 0, 0.5]], "relaxed_in": "r²SCAN", "starting_structure": "a calculated one from the Alexandria database"}, "values": {"sites": {"Fe1": {"Vzz_1e21_V_per_m2": -0.28, "asymmetry": 0.32}, "Fe2": {"Vzz_1e21_V_per_m2": -0.5, "asymmetry": 0.04}, "Fe3": {"Vzz_1e21_V_per_m2": 1.48, "asymmetry": 0.42}, "Fe4": {"Vzz_1e21_V_per_m2": 6.76, "asymmetry": 0.93}, "Fe5": {"Vzz_1e21_V_per_m2": 1.93, "asymmetry": 0.89}, "Fe6": {"Vzz_1e21_V_per_m2": -3.32, "asymmetry": 0.86}, "Zn": {"Vzz_1e21_V_per_m2": 3.96, "asymmetry": 0.12, "Vzz_axis": "along a", "isotope": "67Zn", "quadrupole_coupling_size_MHz": 11.7, "highest_NQR_line_MHz": 3.5}, "Ge": {"Vzz_1e21_V_per_m2": -1.81, "asymmetry": 0.63, "isotope": "73Ge", "quadrupole_coupling_size_MHz": 8.59, "highest_NQR_line_MHz": 1.38}}}, "ground_state": {"method": "r²SCAN", "program": "dft", "energy_above_hull_meV_per_atom": 23, "magnetic_order": "ferromagnetic"}, "notes_on_the_results": {"notes": ["At Fe1, Fe2, Fe3, Fe4, Fe5, Fe6 and Ge, a coarser mesh of k-points may change the gradient by up to a quarter, or by 0.04 × 10²¹ V/m² where it is small.", "Where the asymmetry is near 1, Vzz's sign and axis say little."]}, "run_times": {"this_property": ["r²SCAN single point with electric field gradients, 2 runs (16 atoms, spin-polarised): 86 s (500 k-points) and 96 s (960 k-points) on 16 vCPUs (AMD EPYC)."]}}